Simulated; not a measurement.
{"formula": "MgCuGa2", "space_group": "Cmcm", "property": "orbital make-up of the electronic states", "method": {"name": "r²SCAN, with Löwdin's projections of the states", "program": "our DFT code", "known_error": "In our tests on 61 crystals, our DFT code and VASP agreed within 0.05 eV on a centre and 1 point on a share nine times in ten, but another choice of orbitals often changes a share by 10 to 60% of itself, and typically moves a centre by 0.1 eV, or by 0.3 for an early metal's d and 0.7 for a metal's p."}, "notes": ["Our DFT code projects the states on free atoms' orbitals, made orthogonal by Löwdin's method, and our own script averages over energy, so counts and shares are approximate.", "A shell's centre is the mean energy of the middle 80% of its filled states, over all its element's atoms, and its marks are the means around their 10% and 90% points. Its count includes its share of the bonds, so a formally empty shell has one too.", "Energies are from the Fermi level, and states are counted down to −12 eV, or −17 for Ga 4s and Ga 4p. A shell may have gaps between its marks, so its centre is a mean and needn't be a level. Weight in a distant band can pull a mark far out, and the centre too.", "Densities of states are of both spins, and are converged to about 5%, except beside narrow peaks and in dips. Those at the Fermi level are averaged over about 0.1 eV, so beside a steep edge they take in its tail.", "The rest of the states lies in shells that aren't named, such as most elements' outer s, or in no orbital, as between the atoms. Most metals' empty p shells aren't projected on, so their neighbours' counts and shares take in part of that weight."], "structure": {"cell": {"a": 4.058, "b": 9.305, "c": 6.741}, "sites": [["Mg", "4c", 0, 0.0727, 0.25], ["Cu", "4c", 0, 0.7866, 0.25], ["Ga", "8f", 0, 0.3635, 0.0544]], "relaxed_in": "r²SCAN", "starting_structure": "a calculated one from the Alexandria database"}, "values": {"filled_shells": {"Cu 3d": {"electrons_per_atom": 9.7, "centre_eV": -3.98, "lower_mark_eV": -4.8, "upper_mark_eV": -3.1}, "Ga 4s": {"electrons_per_atom": 1.2, "centre_eV": -6.81, "lower_mark_eV": -10.1, "upper_mark_eV": -2.0}, "Ga 4p": {"electrons_per_atom": 2.7, "centre_eV": -3.77, "lower_mark_eV": -8.2, "upper_mark_eV": -0.9}}, "states_at_the_fermi_level_per_eV_per_atom": 0.19, "mean_states_per_eV_per_atom_in_ranges_from_the_fermi_level": {"−1.5 to 0 eV": 0.28, "−0.3 to 0 eV": 0.2, "0 to 0.3 eV": 0.19, "0 to 1.5 eV": 0.26}, "shares_at_the_fermi_level_percent": {"Ga 4p": 57, "Ga 4s": 14, "Cu 3d": 6, "the rest": 23}, "states_at_the_fermi_level_per_eV_per_atom_of_its_element": {"Cu 3d": 0.049, "Ga 4s": 0.055, "Ga 4p": 0.22}}, "ground_state": {"method": "r²SCAN", "program": "our DFT code", "energy_above_hull_meV_per_atom": 0, "magnetic_order": "none"}, "notes_on_the_results": {"notes": ["Within 1.5 eV of the Fermi level the density of states, per eV and atom and averaged over about 0.1 eV, is highest (0.42) at the lower end of that range. Within 1.5 eV of the Fermi level it is lowest (0.19) at +0.05 eV."]}, "run_times": {"this_property": ["Our DFT code, r²SCAN single point with density of states (8 atoms, 600 k-points, 3,240-point k-mesh for the density of states): 29 s on 16 vCPUs (AMD EPYC)."]}}